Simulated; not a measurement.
{"formula": "Ca2ZnSi2O7", "space_group": "P-42_1m", "property": "band gap under pressure", "method": {"name": "r²SCAN, from cells of slightly less and more volume with the shape and atoms relaxed, at 0 K", "program": "dft", "known_error": "In our tests of r²SCAN on nine mostly stiff crystals without moments, the gap's dE/d ln V was on average 1.0 eV from the measured one and its dE/dP 7 meV per GPa, though a soft crystal's error per GPa can be many times that."}, "notes": ["The remaining notes are on the crystal's structure and ground state.", "The gap in r²SCAN is typically 20 to 30% too narrow, by our tests."], "values": {"gap_slope_with_pressure_meV_per_GPa": 32.4, "gap_slope_with_log_volume_eV": -3.24, "least_direct_gap_slope_with_log_volume_eV": -1.61, "hydrostatic_bulk_modulus_GPa": 99.8}, "structure": {"cell": {"a": 7.81, "c": 4.991}, "sites": [["Ca", "4e", 0.1679, 0.6679, 0.4964], ["Zn", "2a", 0, 0, 0], ["Si", "4e", 0.359, 0.859, 0.066], ["O", "2c", 0, 0.5, 0.8167], ["O", "4e", 0.3585, 0.8585, 0.7459], ["O", "8f", 0.0824, 0.1852, 0.7797]], "relaxed_in": "r²SCAN", "starting_structure": "a measured one from the Crystallography Open Database"}, "ground_state": {"method": "r²SCAN", "program": "dft", "energy_above_hull_meV_per_atom": 8, "band_gap_eV": 4.73, "magnetic_order": "none"}, "notes_on_the_results": {"notes": ["With 2% less and more volume (steps of 0.02 in ln V), and the shape and atoms relaxed, the pressure changes by +2.08 and −1.91 GPa, which is a bulk modulus of 99.8 GPa. Each 1% of volume changes a by 0.31% and c by 0.38%.", "The r²SCAN gap changes by +63 meV when squeezed and by −66 meV when stretched, so dE/d ln V is −3.24 eV and dE/dP is 32.4 meV per GPa.", "The least direct gap changes by +29 meV when squeezed and by −35 meV when stretched, so its dE/d ln V is −1.61 eV and its dE/dP is 16.1 meV per GPa."]}, "run_times": {"this_property": ["r²SCAN relaxation in a fixed cell, 5 runs (24 atoms, 128 k-points): from 22 s (3 steps) to 89 s (6 steps) on 16 vCPUs (AMD EPYC), summing to 4.2 min.", "r²SCAN single point with band energies, 3 runs (24 atoms, 45 k-points, bands at 31 k-points): 9 to 14 s each on 16 vCPUs, summing to 37 s.", "Together these used 77 vCPU-minutes."]}}